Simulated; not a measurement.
{"formula": "MnSiTe3", "space_group": "R-3", "property": "magnetocrystalline anisotropy and orbital moments", "method": {"name": "r²SCAN with spin–orbit coupling, in the projected form, by second variation, summed by tetrahedra", "program": "dft", "known_error": "On 20 ferromagnetic metals in our tests, given their measured structures and orders, it had the measured easy direction for 16 and the anisotropy constant within a factor of two for 10, but another order can reverse its sign. r²SCAN has no unique form for spins that can tilt. On 60 random magnets with small cells, in the DFT code but with smearing, older PAW data and coarser k-meshes, the spin–orbit part in its multicollinear form, which we trust less, differed from the projected form's by a median of 21%, and had the other sign for 6. In the projected form, second variation came within 10% of self-consistent runs for 56 of the 58 of those that had both."}, "notes": ["The anisotropy is for 0 K, and includes the dipolar energy. We haven't tested the orbital moments against measurements.", "The remaining notes are on the crystal's structure and ground state.", "r²SCAN+rVV10 can give a metal moments that are too large, or that the real one lacks, and can choose the wrong order."], "caution": "The crystal's structure or ground state is in some doubt; see the notes after the results.", "values": {"anisotropy_constant_MJ_per_m3": -5.64, "anisotropy_energy_meV_per_magnetic_atom": -4.9, "easy_plane_at_right_angles_to": "c", "direction_is_clear_of_the_k_point_error": true, "field_that_turns_it_out_of_the_plane_T": 43, "spin_magnetisation_T": 0.33, "orbital_moments_μB": {"spins along c": {"Mn": 0.027, "Si": -0.001, "Te": 0.016}, "spins along a": {"Mn": 0.052, "Si": -0.003, "Te": 0.037}}}, "structure": {"cell": {"a": 6.856, "c": 20.711}, "sites": [["Mn", "6c", 0, 0, 0.1659], ["Si", "6c", 0, 0, 0.4446], ["Te", "18f", 0.0022, 0.3558, 0.414]], "relaxed_in": "r²SCAN+rVV10", "starting_structure": "a calculated one from the Alexandria database"}, "ground_state": {"method": "r²SCAN+rVV10", "program": "dft", "energy_above_hull_meV_per_atom": 0, "magnetic_order": "ferromagnetic"}, "notes_on_the_results": {"notes": ["Spin–orbit coupling is added to the collinear state by second variation. In r²SCAN the spin moments within atomic spheres are Mn 4.16, Te −0.06 μB.", "The spins lie in the plane at right angles to c. Along c they cost 4.95 meV per magnetic atom more, so K = −5.64 MJ/m³, to within about 0.23 from the k-points and how they are summed.", "In meV per magnetic atom, the energy along a less that along c is made of −4.51 from spin–orbit coupling in second variation with smearing, −0.40 from removing the smearing and −0.04 from the dipolar fields between the atoms (without a sample's shape). Half the change in each element's spin–orbit energy is Mn +0.05, Si −0.01, Te −4.19. That splits what two elements cause together equally between them, and would add up to the first part if second order were exact.", "Orbital moments are means over a site's atoms, projected on orthogonalised (Löwdin) atomic orbitals, in second variation, and positive where parallel to the atom's spin.", "As a magnet it has no easy axis, and so no magnetic hardness.", "The dipolar part is summed over the spin density of the run without spin–orbit coupling. It leaves out each atom's field on itself, taking an atom to be all the points that lie nearest to it.", "In its projected form, r²SCAN sees the spin density only along the direction that is being tested, so a tilt of the spins away from that direction has no exchange field.", "The finest k-mesh has 1,568 points. The directions' energies are summed on it by tetrahedra, which have no smearing but converge more slowly with the k-mesh. The density, the spin and orbital moments and the elements' shares have a Gaussian smearing of 0.1 eV. The PAW data and the cutoff, of 528 eV, are the defaults of the DFT code.", "The remaining notes are on the crystal's structure and ground state.", "The Mn ions lie on a symmetry axis and, by a rough count from the net moment, may have their d level partly filled. Uniform strains that split it led to no clearly lower state, but no run started from a Jahn–Teller distortion that alternates from ion to ion. So r²SCAN+rVV10 could have missed a gap that needs such a distortion, or an order of the orbitals or charges."]}, "run_times": {"this_property": ["r²SCAN single point (10 atoms, 196 k-points, spin-polarised): 19 s on 8 vCPUs (Intel Xeon).", "NumPy and SciPy, dipolar sum over the spin density: 6 s on 8 vCPUs (Intel Xeon).", "r²SCAN single point with force-theorem magnetic anisotropy, continued from the converged state (10 atoms, 196 k-points, 1,568-point k-mesh for the non-self-consistent bands, spin-polarised): 2.7 min on 8 vCPUs (Intel Xeon).", "Together these used 25 vCPU-minutes."]}}